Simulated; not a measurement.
{"formula": "BaCd2O3", "space_group": "Pmmn", "property": "relaxed structure and formation energy", "method": {"name": "r²SCAN", "program": "dft", "known_error": "On oxides and halides in our tests, it missed measured formation enthalpies by 0.07 eV per atom and volumes by 1% on average. Its competing phases and elements may have used any of our builds. Put on one zero, their energies agreed within 0.13 meV per atom in nine of ten, but about one magnetic run in fifty ended in another state."}, "notes": ["The hull is built from a list of measured and predicted phases of these elements, in the same method. Most of those were relaxed by a learned potential and then loosely by DFT, which in a few left the potential's cell as it was.", "A label such as O1 counts that element's sites, in the structure's order.", "The formation energy is relative to bcc Ba, hcp Cd and O₂ molecules.", "Our list of phases has no other structure of this formula, so none was compared.", "The gap of an oxide of Zn, Cd, In or tetravalent Sn in r²SCAN is often half the real one."], "structure": {"origin_choice": 2, "cell": {"a": 4.633, "b": 11.505, "c": 3.613}, "sites": [["Ba", "2a", 0.25, 0.25, 0.2374], ["Cd", "4e", 0.25, 0.5632, 0.2576], ["O", "2b", 0.25, 0.75, 0.3735], ["O", "4e", 0.25, 0.0589, 0.762]], "relaxed_in": "r²SCAN", "before_relaxation": {"source": "a calculated one, made by putting other elements into a structure from the Materials Project or the Crystallography Open Database and relaxing it with the learned potential PET-OMat", "space_group": "Pmmn", "origin_choice": 2, "cell": {"a": 4.744, "b": 11.569, "c": 3.671}, "sites": [["Ba", "2a", 0.25, 0.25, 0.2422], ["Cd", "4e", 0.25, 0.5633, 0.2569], ["O", "2b", 0.25, 0.75, 0.3875], ["O", "4e", 0.25, 0.0599, 0.7631]]}}, "values": {"formation_energy_eV_per_atom": -1.77, "energy_above_hull_meV_per_atom": 18, "cohesive_energy_eV_per_atom": 3.89, "band_gap_eV": 0.94, "gap_is_direct": false, "least_direct_gap_eV": 1.59, "density_g_per_cm3": 7.07, "volume_Å3_per_atom": 16.05, "magnetic_order": "none", "dimensions_of_bonding": 3, "is_polar": false, "nearest_neighbours_Å": {"Cd–O": 2.19, "Ba–O": 2.71}, "neighbours": {"Ba": "8 O at 2.71 to 3.20 Å [distorted BaO₈ cube]", "Cd": "5 O at 2.19 to 2.32 Å [CdO₅ trigonal bipyramid]", "O1": "2 Cd at 2.19 Å (158° apart) and 4 Ba (2 at 2.71 and 2 at 3.20 Å)", "O2": "4 Cd (1 at 2.28, 1 at 2.30 and 2 at 2.32 Å) and 2 Ba at 2.79 and 2.90 Å"}, "shortest_distances_of_other_pairs_Å": {"Cd–Cd": 3.25, "Ba–Cd": 3.6, "Ba–Ba": 3.61}, "lowest_mixture_of_other_formulas": [{"formula": "BaCdO2", "space_group": "Pnma", "share_of_atoms": 0.667, "formation_energy_eV_per_atom": -2.054, "structure_is_from": "the Materials Project"}, {"formula": "CdO", "space_group": "Fm-3m", "share_of_atoms": 0.333, "formation_energy_eV_per_atom": -1.257, "structure_is_from": "the Materials Project"}], "energy_above_that_mixture_meV_per_atom": 18}, "notes_on_the_results": {"notes": ["DFT reaches this structure both by itself and after a learned potential has taken the relaxation's first steps. No distortion of lower symmetry was looked for, except any that an order of spins or orbitals brings, so the crystal may be unstable against one.", "Through its 8 O, Ba shares faces with 2 Ba, edges with 2 Ba and 10 Cd, and corners with 4 Ba and 4 Cd. Through its 5 O, Cd shares edges with 5 Ba and 4 Cd, and corners with 2 Ba and 5 Cd (Cd–O–Cd 104 to 176°).", "No moments survive from a start with parallel spins.", "The band gap is indirect, from a point near k = (0.46, 0, 0.5) to Γ. The least direct gap lies at Γ. Here k is in the reciprocal axes of the conventional cell."]}, "run_times": {"relaxation_and_ground_state": ["r²SCAN single point, 5 runs (12 atoms): from 9 s (48 k-points, spin-polarised) to 22 s (192 k-points) on 4 vCPUs (Intel Xeon), summing to 67 s.", "r²SCAN relaxation, 2 runs (12 atoms): 13 s (48 k-points, 5 steps) and 24 s (100 k-points, 8 steps) on 4 vCPUs (Intel Xeon 6975P-C).", "r²SCAN single point with band energies, 3 runs (12 atoms, 120 k-points): from 17 s (bands at 17 k-points) to 46 s (bands at 151 k-points) on 4 vCPUs (Intel Xeon 6975P-C), summing to 81 s.", "Together these used 12 vCPU-minutes."]}}